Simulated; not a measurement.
{"material": "amorphous Si₀.₇Ge₀.₃O₂ on GaN", "family": "amorphous insulators on GaN and silicon carbide", "design": {"channel": "GaN", "host": "Si", "guest": "Ge", "share": 0.3, "nitrogen": 0}, "what": "one periodic stack of amorphous Si₀.₇Ge₀.₃O₂ and GaN(0001), with two interfaces", "formula": "Ga120Ge12H18N120O89Si28", "method": "Quenched from the melt with the learned potential PET-MAD, and partly relaxed in r²SCAN with the channel's inner planes held. The barriers use this stack's line-up, HSE06 edges for the channel, and dielectric-dependent PBE0 edges for the vibrating glass. The channel is two mirrored halves, whose backs are capped with hydrogen and face each other across a gap.", "check_against_measurements": {"summary": "Barriers for holes were compared with 18 photoemission values from three groups, mostly of simple oxides on GaN. A change of insulator within one group's values was 0.63 eV off, against 1.03 eV for predicting no change, but among the metal oxides alone it was hardly better than predicting no change. Barriers for electrons failed the same check (1.6 eV off, no better than no change), and oxynitrides, the interface's own dipole and the other properties are unchecked.", "properties": {"barrier for holes": {"bar": "missed, with an error in a change of 0.63 eV, where 0.5 was allowed and predicting no change gives 1.03", "least_change_taken_as_resolved": "0.65 eV"}}, "failed": {"barrier for electrons": "an error in a change of 1.63 eV, against a bar of 0.50 and 1.60 for predicting no change"}}, "known_limit": "Against 12 measured cases on GaN and SiC, ten of this method's conduction edges were within about 0.8 eV, as often high as low. MgO's was about 3 eV too low, and that of an oxide of Al and Ti 1.5 eV too high. So a change in the barrier for electrons between insulators was no better than predicting none.", "caveats": ["By our own rule, a cell is partly crystallised if its cations' strongest Bragg peak is over half a perfect crystal's. Glassy ones have 0.15 to 0.4 of it, and some lie between.", "The hybrid's gaps of these glasses can miss those of real films by about 2 eV either way. Silica's is 9.9 eV against a measured 8.9 (Afanas'ev and Stesmans, 2000), and MgO's barriers on GaN are 2.3 eV for holes and 0.1 for electrons, against a measured 1.2 and 2.8 (Supardan and colleagues, 2019)."], "against_photoemission": "This very pair wasn't compared. In the check's SiO₂ on GaN, the barrier for holes is within 0.1 eV of the median of 2 series of measurements (whose values span 1.2 eV). This design may miss by another amount.", "quench_ps": 13.8, "partly_crystallised": false, "strongest_bragg_peak_of_the_cations": 0.172, "barriers_ev": {"electrons": 2.777, "holes": 2.224}, "r2scan_gap_at_one_k_point_ev": 2.322, "largest_force_left_ev_angstrom": 0.294, "structure_from_learned_potential": {"lattice_angstrom": [[9.567, 5.524, 0.0], [-9.567, 5.524, 0.0], [0.0, 0.0, 47.308]], "sites_fractional": [["Ga", 0.0087, 0.5066, 0.5924], ["Ga", 0.1671, 0.8343, 0.5933], ["Ga", 0.9937, 0.9887, 0.5971], ["Ga", 0.1568, 0.3247, 0.5964], ["Ga", 0.3249, 0.6628, 0.5971], ["Ga", 0.3315, 0.1677, 0.589], ["Ga", 0.5063, 0.5123, 0.5958], ["Ga", 0.6765, 0.833, 0.5917], ["Ga", 0.5012, 0.9971, 0.5872], ["Ga", 0.6665, 0.3387, 0.5921], ["Ga", 0.8367, 0.6646, 0.5924], ["Ga", 0.8388, 0.1704, 0.5871], ["N", 0.1731, 0.6742, 0.5782], ["N", 0.3372, 0.0034, 0.5793], ["N", 0.1642, 0.1637, 0.5798], ["N", 0.328, 0.4959, 0.5832], ["N", 0.5046, 0.8316, 0.5805], ["N", 0.4972, 0.3384, 0.58], ["N", 0.6694, 0.6643, 0.5773], ["N", 0.8404, 0.007, 0.5785], ["N", 0.6677, 0.1679, 0.5801], ["N", 0.8375, 0.4969, 0.5793], ["N", 0.002, 0.833, 0.5795], ["N", 0.0017, 0.3364, 0.5786], ["Ga", 0.1684, 0.668, 0.5381], ["Ga", 0.3317, 0.9994, 0.5371], ["Ga", 0.1646, 0.1665, 0.5387], ["Ga", 0.3325, 0.4991, 0.5404], ["Ga", 0.5, 0.8302, 0.5383], ["Ga", 0.4995, 0.3357, 0.5382], ["Ga", 0.6668, 0.6653, 0.5375], ["Ga", 0.835, 0.9995, 0.5375], ["Ga", 0.6672, 0.168, 0.5371], ["Ga", 0.8351, 0.5008, 0.5382], ["Ga", 1.0, 0.8338, 0.5387], ["Ga", 0.0024, 0.3355, 0.5376], ["N", 0.0, 0.5, 0.5247], ["N", 0.1667, 0.8333, 0.5247], ["N", 0.0, 0.0, 0.5247], ["N", 0.1667, 0.3333, 0.5247], ["N", 0.3333, 0.6667, 0.5247], ["N", 0.3333, 0.1667, 0.5247], ["N", 0.5, 0.5, 0.5247], ["N", 0.6667, 0.8333, 0.5247], ["N", 0.5, 0.0, 0.5247], ["N", 0.6667, 0.3333, 0.5247], ["N", 0.8333, 0.6667, 0.5247], ["N", 0.8333, 0.1667, 0.5247], ["Ga", 0.0, 0.5, 0.4833], ["Ga", 0.1667, 0.8333, 0.4833], ["Ga", 0.0, 0.0, 0.4833], ["Ga", 0.1667, 0.3333, 0.4833], ["Ga", 0.3333, 0.6667, 0.4833], ["Ga", 0.3333, 0.1667, 0.4833], ["Ga", 0.5, 0.5, 0.4833], ["Ga", 0.6667, 0.8333, 0.4833], ["Ga", 0.5, 0.0, 0.4833], ["Ga", 0.6667, 0.3333, 0.4833], ["Ga", 0.8333, 0.6667, 0.4833], ["Ga", 0.8333, 0.1667, 0.4833], ["N", 0.1667, 0.6667, 0.4698], ["N", 0.3333, 1.0, 0.4698], ["N", 0.1667, 0.1667, 0.4698], ["N", 0.3333, 0.5, 0.4698], ["N", 0.5, 0.8333, 0.4698], ["N", 0.5, 0.3333, 0.4698], ["N", 0.6667, 0.6667, 0.4698], ["N", 0.8333, 1.0, 0.4698], ["N", 0.6667, 0.1667, 0.4698], ["N", 0.8333, 0.5, 0.4698], ["N", 0.0, 0.8333, 0.4698], ["N", 1.0, 0.3333, 0.4698], ["Ga", 0.1667, 0.6667, 0.4284], ["Ga", 0.3333, 1.0, 0.4284], ["Ga", 0.1667, 0.1667, 0.4284], ["Ga", 0.3333, 0.5, 0.4284], ["Ga", 0.5, 0.8333, 0.4284], ["Ga", 0.5, 0.3333, 0.4284], ["Ga", 0.6667, 0.6667, 0.4284], ["Ga", 0.8333, 1.0, 0.4284], ["Ga", 0.6667, 0.1667, 0.4284], ["Ga", 0.8333, 0.5, 0.4284], ["Ga", 0.0, 0.8333, 0.4284], ["Ga", 1.0, 0.3333, 0.4284], ["N", 0.0, 0.5, 0.4149], ["N", 0.1667, 0.8333, 0.4149], ["N", 0.0, 0.0, 0.4149], ["N", 0.1667, 0.3333, 0.4149], ["N", 0.3333, 0.6667, 0.4149], ["N", 0.3333, 0.1667, 0.4149], ["N", 0.5, 0.5, 0.4149], ["N", 0.6667, 0.8333, 0.4149], ["N", 0.5, 0.0, 0.4149], ["N", 0.6667, 0.3333, 0.4149], ["N", 0.8333, 0.6667, 0.4149], ["N", 0.8333, 0.1667, 0.4149], ["Ga", 0.0, 0.5, 0.3735], ["Ga", 0.1667, 0.8333, 0.3735], ["Ga", 0.0, 0.0, 0.3735], ["Ga", 0.1667, 0.3333, 0.3735], ["Ga", 0.3333, 0.6667, 0.3735], ["Ga", 0.3333, 0.1667, 0.3735], ["Ga", 0.5, 0.5, 0.3735], ["Ga", 0.6667, 0.8333, 0.3735], ["Ga", 0.5, 0.0, 0.3735], ["Ga", 0.6667, 0.3333, 0.3735], ["Ga", 0.8333, 0.6667, 0.3735], ["Ga", 0.8333, 0.1667, 0.3735], ["N", 0.1667, 0.6667, 0.36], ["N", 0.3333, 1.0, 0.36], ["N", 0.1667, 0.1667, 0.36], ["N", 0.3333, 0.5, 0.36], ["N", 0.5, 0.8333, 0.36], ["N", 0.5, 0.3333, 0.36], ["N", 0.6667, 0.6667, 0.36], ["N", 0.8333, 1.0, 0.36], ["N", 0.6667, 0.1667, 0.36], ["N", 0.8333, 0.5, 0.36], ["N", 0.0, 0.8333, 0.36], ["N", 1.0, 0.3333, 0.36], ["H", 0.3333, 1.0, 0.3384], ["H", 0.1667, 0.1667, 0.3384], ["H", 0.3333, 0.5, 0.3384], ["H", 0.5, 0.8333, 0.3384], ["H", 0.6667, 0.6667, 0.3384], ["H", 0.6667, 0.1667, 0.3384], ["H", 0.8333, 0.5, 0.3384], ["H", 0.0, 0.8333, 0.3384], ["H", 1.0, 0.3333, 0.3384], ["Ga", 0.0199, 0.5078, 0.0017], ["Ga", 0.1707, 0.8388, 0.0028], ["Ga", 0.0014, 0.9972, 0.9969], ["Ga", 0.1727, 0.3306, 0.9992], ["Ga", 0.3263, 0.6606, 0.0012], ["Ga", 0.3396, 0.1674, 0.0003], ["Ga", 0.5085, 0.5, 0.9976], ["Ga", 0.6904, 0.843, 0.9998], ["Ga", 0.5109, 0.0006, 0.0001], ["Ga", 0.6722, 0.3313, 0.9999], ["Ga", 0.8387, 0.664, 0.0019], ["Ga", 0.8449, 0.1771, 0.999], ["N", 0.1742, 0.678, 0.0168], ["N", 0.3417, 0.0024, 0.0135], ["N", 0.1726, 0.1653, 0.0134], ["N", 0.3399, 0.5007, 0.0119], ["N", 0.5063, 0.8278, 0.0104], ["N", 0.5046, 0.3336, 0.0134], ["N", 0.6705, 0.667, 0.0134], ["N", 0.8451, 0.0138, 0.0147], ["N", 0.6753, 0.1674, 0.0142], ["N", 0.8434, 0.4974, 0.0126], ["N", 0.0029, 0.8347, 0.0142], ["N", 0.0126, 0.3406, 0.0142], ["Ga", 0.1672, 0.668, 0.0568], ["Ga", 0.3348, 0.0011, 0.055], ["Ga", 0.1668, 0.1659, 0.0543], ["Ga", 0.3342, 0.4991, 0.0541], ["Ga", 0.5013, 0.8327, 0.054], ["Ga", 0.5002, 0.3333, 0.0545], ["Ga", 0.6661, 0.6663, 0.0546], ["Ga", 0.8358, 0.0028, 0.0549], ["Ga", 0.6687, 0.1671, 0.0548], ["Ga", 0.8345, 0.4991, 0.0546], ["Ga", 0.0002, 0.8347, 0.0551], ["Ga", 0.0013, 0.3333, 0.0549], ["N", 0.0, 0.5, 0.0684], ["N", 0.1667, 0.8333, 0.0684], ["N", 0.0, 0.0, 0.0684], ["N", 0.1667, 0.3333, 0.0684], ["N", 0.3333, 0.6667, 0.0684], ["N", 0.3333, 0.1667, 0.0684], ["N", 0.5, 0.5, 0.0684], ["N", 0.6667, 0.8333, 0.0684], ["N", 0.5, 0.0, 0.0684], ["N", 0.6667, 0.3333, 0.0684], ["N", 0.8333, 0.6667, 0.0684], ["N", 0.8333, 0.1667, 0.0684], ["Ga", 0.0, 0.5, 0.1098], ["Ga", 0.1667, 0.8333, 0.1098], ["Ga", 0.0, 0.0, 0.1098], ["Ga", 0.1667, 0.3333, 0.1098], ["Ga", 0.3333, 0.6667, 0.1098], ["Ga", 0.3333, 0.1667, 0.1098], ["Ga", 0.5, 0.5, 0.1098], ["Ga", 0.6667, 0.8333, 0.1098], ["Ga", 0.5, 0.0, 0.1098], ["Ga", 0.6667, 0.3333, 0.1098], ["Ga", 0.8333, 0.6667, 0.1098], ["Ga", 0.8333, 0.1667, 0.1098], ["N", 0.1667, 0.6667, 0.1233], ["N", 0.3333, 1.0, 0.1233], ["N", 0.1667, 0.1667, 0.1233], ["N", 0.3333, 0.5, 0.1233], ["N", 0.5, 0.8333, 0.1233], ["N", 0.5, 0.3333, 0.1233], ["N", 0.6667, 0.6667, 0.1233], ["N", 0.8333, 1.0, 0.1233], ["N", 0.6667, 0.1667, 0.1233], ["N", 0.8333, 0.5, 0.1233], ["N", 0.0, 0.8333, 0.1233], ["N", 1.0, 0.3333, 0.1233], ["Ga", 0.1667, 0.6667, 0.1647], ["Ga", 0.3333, 1.0, 0.1647], ["Ga", 0.1667, 0.1667, 0.1647], ["Ga", 0.3333, 0.5, 0.1647], ["Ga", 0.5, 0.8333, 0.1647], ["Ga", 0.5, 0.3333, 0.1647], ["Ga", 0.6667, 0.6667, 0.1647], ["Ga", 0.8333, 1.0, 0.1647], ["Ga", 0.6667, 0.1667, 0.1647], ["Ga", 0.8333, 0.5, 0.1647], ["Ga", 0.0, 0.8333, 0.1647], ["Ga", 1.0, 0.3333, 0.1647], ["N", 0.0, 0.5, 0.1782], ["N", 0.1667, 0.8333, 0.1782], ["N", 0.0, 0.0, 0.1782], ["N", 0.1667, 0.3333, 0.1782], ["N", 0.3333, 0.6667, 0.1782], ["N", 0.3333, 0.1667, 0.1782], ["N", 0.5, 0.5, 0.1782], ["N", 0.6667, 0.8333, 0.1782], ["N", 0.5, 0.0, 0.1782], ["N", 0.6667, 0.3333, 0.1782], ["N", 0.8333, 0.6667, 0.1782], ["N", 0.8333, 0.1667, 0.1782], ["Ga", 0.0, 0.5, 0.2196], ["Ga", 0.1667, 0.8333, 0.2196], ["Ga", 0.0, 0.0, 0.2196], ["Ga", 0.1667, 0.3333, 0.2196], ["Ga", 0.3333, 0.6667, 0.2196], ["Ga", 0.3333, 0.1667, 0.2196], ["Ga", 0.5, 0.5, 0.2196], ["Ga", 0.6667, 0.8333, 0.2196], ["Ga", 0.5, 0.0, 0.2196], ["Ga", 0.6667, 0.3333, 0.2196], ["Ga", 0.8333, 0.6667, 0.2196], ["Ga", 0.8333, 0.1667, 0.2196], ["N", 0.1667, 0.6667, 0.2331], ["N", 0.3333, 1.0, 0.2331], ["N", 0.1667, 0.1667, 0.2331], ["N", 0.3333, 0.5, 0.2331], ["N", 0.5, 0.8333, 0.2331], ["N", 0.5, 0.3333, 0.2331], ["N", 0.6667, 0.6667, 0.2331], ["N", 0.8333, 1.0, 0.2331], ["N", 0.6667, 0.1667, 0.2331], ["N", 0.8333, 0.5, 0.2331], ["N", 0.0, 0.8333, 0.2331], ["N", 1.0, 0.3333, 0.2331], ["H", 0.3333, 1.0, 0.2547], ["H", 0.1667, 0.1667, 0.2547], ["H", 0.3333, 0.5, 0.2547], ["H", 0.5, 0.8333, 0.2547], ["H", 0.6667, 0.6667, 0.2547], ["H", 0.6667, 0.1667, 0.2547], ["H", 0.8333, 0.5, 0.2547], ["H", 0.0, 0.8333, 0.2547], ["H", 1.0, 0.3333, 0.2547], ["O", 0.5527, 0.5833, 0.632], ["O", 0.1628, 0.5732, 0.7808], ["O", 0.7481, 0.7467, 0.6782], ["O", 0.8792, 0.2226, 0.9613], ["Ge", 0.8765, 0.0649, 0.8905], ["O", 0.103, 0.5252, 0.6253], ["O", 0.5577, 0.159, 0.9145], ["O", 0.0973, 0.6424, 0.6761], ["O", 0.9239, 0.7138, 0.7087], ["O", 0.452, 0.4936, 0.9084], ["O", 0.8413, 0.6645, 0.9639], ["Si", 0.8181, 0.2785, 0.737], ["Si", 0.3308, 0.7528, 0.8911], ["O", 0.0369, 0.4754, 0.8549], ["Si", 0.7722, 0.2756, 0.6737], ["O", 0.3928, 0.6608, 0.6878], ["Ge", 0.9838, 0.3614, 0.8833], ["Si", 0.5124, 0.466, 0.7852], ["O", 0.1876, 0.9158, 0.6891], ["Ge", 0.8808, 0.6293, 0.9086], ["O", 0.8123, 0.7301, 0.7807], ["Si", 0.5227, 0.2577, 0.654], ["O", 0.4598, 0.0859, 0.8159], ["O", 0.4004, 0.6983, 0.8187], ["Ge", 0.0243, 0.2542, 0.9408], ["O", 0.7028, 0.9898, 0.705], ["O", 0.1721, 0.7308, 0.8314], ["O", 0.1989, 0.5143, 0.7285], ["O", 0.2077, 0.7892, 0.8845], ["O", 0.1893, 0.976, 0.8033], ["O", 0.409, 0.895, 0.6719], ["O", 0.6237, 0.2666, 0.6799], ["O", 0.0785, 0.0173, 0.6318], ["O", 0.1033, 0.9275, 0.8581], ["O", 0.5302, 0.0161, 0.9619], ["O", 0.9169, 0.7994, 0.9191], ["O", 0.1251, 0.6991, 0.7359], ["Si", 0.5811, 0.5415, 0.9303], ["Si", 0.405, 0.5362, 0.8799], ["O", 0.4654, 0.8572, 0.8719], ["O", 0.63, 0.1799, 0.8602], ["Si", 0.2676, 0.5106, 0.6987], ["O", 0.2029, 0.1741, 0.8346], ["O", 0.9417, 0.4249, 0.75], ["Ge", 0.007, 0.6107, 0.8453], ["O", 0.9083, 0.591, 0.8148], ["O", 0.8466, 0.9142, 0.8735], ["O", 0.8873, 0.9331, 0.7215], ["Si", 0.218, 0.9407, 0.8809], ["Si", 0.6803, 0.1809, 0.8926], ["O", 0.0736, 0.2486, 0.6307], ["O", 0.1663, 0.5758, 0.9696], ["O", 0.1034, 0.0147, 0.964], ["O", 0.3764, 0.3889, 0.805], ["O", 0.1711, 0.306, 0.9613], ["Si", 0.2123, 0.9945, 0.9465], ["Si", 0.6873, 0.7311, 0.762], ["Ge", 0.2857, 0.9336, 0.6584], ["Si", 0.4858, 0.1548, 0.847], ["Ge", 0.0903, 0.746, 0.7029], ["Si", 0.7425, 0.0028, 0.6715], ["O", 0.2062, 0.9883, 0.9128], ["O", 0.8341, 0.6377, 0.6306], ["O", 0.3352, 0.8629, 0.7835], ["Ge", 0.493, 0.2367, 0.7419], ["O", 0.8901, 0.4043, 0.6559], ["O", 0.7882, 0.8534, 0.6221], ["O", 0.3206, 0.4035, 0.8599], ["Ge", 0.7253, 0.6981, 0.6429], ["O", 0.9146, 0.6343, 0.8725], ["O", 0.3656, 0.0528, 0.8685], ["O", 0.6145, 0.8625, 0.6576], ["O", 0.5398, 0.6201, 0.7765], ["Ge", 0.2635, 0.7109, 0.8034], ["Si", 0.3309, 0.2801, 0.69], ["Si", 0.3416, 0.0076, 0.7915], ["O", 0.6923, 0.677, 0.7306], ["O", 0.9638, 0.2083, 0.8675], ["Si", 0.8173, 0.8765, 0.8402], ["O", 0.9047, 0.0469, 0.6666], ["Si", 0.8177, 0.7784, 0.9466], ["O", 0.5016, 0.3848, 0.7563], ["O", 0.3305, 0.756, 0.9258], ["O", 0.4394, 0.3361, 0.6634], ["O", 0.1927, 0.8305, 0.6306], ["Si", 0.8181, 0.7718, 0.7089], ["O", 0.9758, 0.0985, 0.9211], ["O", 0.8271, 0.8947, 0.969], ["O", 0.3696, 0.1239, 0.9567], ["O", 0.846, 0.2885, 0.7035], ["O", 0.7774, 0.7167, 0.8351], ["O", 0.7015, 0.5148, 0.915], ["O", 0.6865, 0.899, 0.8309], ["O", 0.5164, 0.4687, 0.9601], ["Si", 0.3473, 0.3179, 0.836], ["O", 0.0075, 0.5977, 0.9251], ["Si", 0.7896, 0.6319, 0.8085], ["O", 0.1761, 0.1765, 0.6773], ["Si", 0.1047, 0.5524, 0.7486], ["O", 0.1911, 0.8415, 0.9605], ["O", 0.821, 0.3324, 0.8961], ["Si", 0.7867, 0.9936, 0.7337], ["O", 0.3766, 0.7076, 0.633], ["O", 0.3911, 0.2062, 0.7115], ["O", 0.8398, 0.148, 0.7473], ["O", 0.9556, 0.9726, 0.8212], ["O", 0.4768, 0.2961, 0.8451], ["Ge", 0.5229, 0.7847, 0.8451], ["Si", 0.5363, 0.1526, 0.9484], ["O", 0.3819, 0.0968, 0.763], ["Si", 0.4451, 0.7755, 0.6624], ["O", 0.397, 0.1026, 0.6432], ["Si", 0.0591, 0.5028, 0.6581], ["O", 0.6992, 0.8834, 0.759], ["O", 0.6601, 0.252, 0.7427], ["O", 0.5411, 0.6571, 0.8635], ["O", 0.0791, 0.3882, 0.9146], ["O", 0.7173, 0.0577, 0.8981], ["O", 0.6305, 0.3258, 0.6289], ["O", 0.2979, 0.5966, 0.8838], ["O", 0.1445, 0.44, 0.6749], ["O", 0.3321, 0.4109, 0.7047], ["Ge", 0.1668, 0.6833, 0.9424], ["O", 0.6463, 0.4863, 0.8032], ["Si", 0.1134, 0.0108, 0.8286], ["Si", 0.0603, 0.1256, 0.6521], ["O", 0.7331, 0.132, 0.6569], ["O", 0.6443, 0.298, 0.9624], ["O", 0.6575, 0.7107, 0.935]]}, "structure_after_r2scan": {"lattice_angstrom": [[9.567, 5.524, 0.0], [-9.567, 5.524, 0.0], [0.0, 0.0, 47.308]], "sites_fractional": [["Ga", 0.0027, 0.5028, 0.593], ["Ga", 0.1626, 0.8286, 0.5929], ["Ga", 0.9997, 0.9927, 0.5949], ["Ga", 0.1577, 0.3259, 0.5925], ["Ga", 0.3286, 0.6645, 0.5952], ["Ga", 0.3518, 0.1749, 0.5921], ["Ga", 0.5037, 0.5091, 0.5942], ["Ga", 0.6725, 0.8334, 0.5911], ["Ga", 0.5041, 0.0003, 0.5885], ["Ga", 0.6584, 0.3319, 0.5935], ["Ga", 0.8331, 0.665, 0.5931], ["Ga", 0.8524, 0.1687, 0.5953], ["N", 0.169, 0.6677, 0.5786], ["N", 0.3355, 0.9997, 0.5801], ["N", 0.1737, 0.1652, 0.582], ["N", 0.3282, 0.4964, 0.5815], ["N", 0.5003, 0.8317, 0.5801], ["N", 0.5043, 0.346, 0.5772], ["N", 0.6681, 0.6668, 0.5775], ["N", 0.8397, 0.0031, 0.5788], ["N", 0.6757, 0.1689, 0.5827], ["N", 0.8304, 0.4941, 0.5805], ["N", 0.9993, 0.8309, 0.5788], ["N", 0.0014, 0.3357, 0.5784], ["Ga", 0.1673, 0.6666, 0.5383], ["Ga", 0.3319, 0.9993, 0.5379], ["Ga", 0.167, 0.1661, 0.5391], ["Ga", 0.333, 0.4995, 0.5393], ["Ga", 0.4997, 0.8312, 0.5381], ["Ga", 0.5007, 0.3362, 0.5373], ["Ga", 0.6669, 0.6658, 0.5377], ["Ga", 0.8347, 0.0007, 0.5383], ["Ga", 0.6704, 0.1688, 0.5388], ["Ga", 0.8332, 0.4999, 0.5389], ["Ga", 0.9989, 0.8328, 0.5383], ["Ga", 0.0001, 0.334, 0.5379], ["N", 0.0, 0.5, 0.5247], ["N", 0.1667, 0.8333, 0.5247], ["N", 0.0, 0.0, 0.5247], ["N", 0.1667, 0.3333, 0.5247], ["N", 0.3333, 0.6667, 0.5247], ["N", 0.3333, 0.1667, 0.5247], ["N", 0.5, 0.5, 0.5247], ["N", 0.6667, 0.8333, 0.5247], ["N", 0.5, 0.0, 0.5247], ["N", 0.6667, 0.3333, 0.5247], ["N", 0.8333, 0.6667, 0.5247], ["N", 0.8333, 0.1667, 0.5247], ["Ga", 0.0, 0.5, 0.4833], ["Ga", 0.1667, 0.8333, 0.4833], ["Ga", 0.0, 0.0, 0.4833], ["Ga", 0.1667, 0.3333, 0.4833], ["Ga", 0.3333, 0.6667, 0.4833], ["Ga", 0.3333, 0.1667, 0.4833], ["Ga", 0.5, 0.5, 0.4833], ["Ga", 0.6667, 0.8333, 0.4833], ["Ga", 0.5, 0.0, 0.4833], ["Ga", 0.6667, 0.3333, 0.4833], ["Ga", 0.8333, 0.6667, 0.4833], ["Ga", 0.8333, 0.1667, 0.4833], ["N", 0.1667, 0.6667, 0.4698], ["N", 0.3333, 1.0, 0.4698], ["N", 0.1667, 0.1667, 0.4698], ["N", 0.3333, 0.5, 0.4698], ["N", 0.5, 0.8333, 0.4698], ["N", 0.5, 0.3333, 0.4698], ["N", 0.6667, 0.6667, 0.4698], ["N", 0.8333, 1.0, 0.4698], ["N", 0.6667, 0.1667, 0.4698], ["N", 0.8333, 0.5, 0.4698], ["N", 0.0, 0.8333, 0.4698], ["N", 1.0, 0.3333, 0.4698], ["Ga", 0.1667, 0.6667, 0.4284], ["Ga", 0.3333, 1.0, 0.4284], ["Ga", 0.1667, 0.1667, 0.4284], ["Ga", 0.3333, 0.5, 0.4284], ["Ga", 0.5, 0.8333, 0.4284], ["Ga", 0.5, 0.3333, 0.4284], ["Ga", 0.6667, 0.6667, 0.4284], ["Ga", 0.8333, 1.0, 0.4284], ["Ga", 0.6667, 0.1667, 0.4284], ["Ga", 0.8333, 0.5, 0.4284], ["Ga", 0.0, 0.8333, 0.4284], ["Ga", 1.0, 0.3333, 0.4284], ["N", 0.0, 0.5, 0.4149], ["N", 0.1667, 0.8333, 0.4149], ["N", 0.0, 0.0, 0.4149], ["N", 0.1667, 0.3333, 0.4149], ["N", 0.3333, 0.6667, 0.4149], ["N", 0.3333, 0.1667, 0.4149], ["N", 0.5, 0.5, 0.4149], ["N", 0.6667, 0.8333, 0.4149], ["N", 0.5, 0.0, 0.4149], ["N", 0.6667, 0.3333, 0.4149], ["N", 0.8333, 0.6667, 0.4149], ["N", 0.8333, 0.1667, 0.4149], ["Ga", 0.0, 0.5, 0.3735], ["Ga", 0.1667, 0.8333, 0.3735], ["Ga", 0.0, 0.0, 0.3735], ["Ga", 0.1667, 0.3333, 0.3735], ["Ga", 0.3333, 0.6667, 0.3735], ["Ga", 0.3333, 0.1667, 0.3735], ["Ga", 0.5, 0.5, 0.3735], ["Ga", 0.6667, 0.8333, 0.3735], ["Ga", 0.5, 0.0, 0.3735], ["Ga", 0.6667, 0.3333, 0.3735], ["Ga", 0.8333, 0.6667, 0.3735], ["Ga", 0.8333, 0.1667, 0.3735], ["N", 0.1667, 0.6667, 0.36], ["N", 0.3333, 1.0, 0.36], ["N", 0.1667, 0.1667, 0.36], ["N", 0.3333, 0.5, 0.36], ["N", 0.5, 0.8333, 0.36], ["N", 0.5, 0.3333, 0.36], ["N", 0.6667, 0.6667, 0.36], ["N", 0.8333, 1.0, 0.36], ["N", 0.6667, 0.1667, 0.36], ["N", 0.8333, 0.5, 0.36], ["N", 0.0, 0.8333, 0.36], ["N", 1.0, 0.3333, 0.36], ["H", 0.3333, 1.0, 0.3384], ["H", 0.1667, 0.1667, 0.3384], ["H", 0.3333, 0.5, 0.3384], ["H", 0.5, 0.8333, 0.3384], ["H", 0.6667, 0.6667, 0.3384], ["H", 0.6667, 0.1667, 0.3384], ["H", 0.8333, 0.5, 0.3384], ["H", 0.0, 0.8333, 0.3384], ["H", 1.0, 0.3333, 0.3384], ["Ga", 0.0017, 0.4982, 0.0006], ["Ga", 0.1607, 0.8317, 0.0024], ["Ga", 0.997, 0.9977, 0.9993], ["Ga", 0.1571, 0.3259, 0.9969], ["Ga", 0.3284, 0.6629, 0.0052], ["Ga", 0.3309, 0.1644, 0.9999], ["Ga", 0.4957, 0.493, 0.9977], ["Ga", 0.6753, 0.8373, 0.9999], ["Ga", 0.4992, 0.9976, 1.0], ["Ga", 0.659, 0.3239, 0.9988], ["Ga", 0.8244, 0.6616, 0.0007], ["Ga", 0.8325, 0.1693, 0.9995], ["N", 0.1667, 0.6704, 0.0155], ["N", 0.3301, 0.9975, 0.0137], ["N", 0.1669, 0.1661, 0.0129], ["N", 0.3269, 0.4941, 0.0116], ["N", 0.5008, 0.8304, 0.0122], ["N", 0.4958, 0.3298, 0.0137], ["N", 0.6567, 0.6618, 0.0139], ["N", 0.8377, 0.0063, 0.0143], ["N", 0.6642, 0.1624, 0.0141], ["N", 0.8298, 0.494, 0.0118], ["N", 0.9929, 0.8287, 0.0142], ["N", 0.0004, 0.334, 0.0141], ["Ga", 0.1657, 0.6672, 0.0563], ["Ga", 0.3333, 0.0005, 0.0549], ["Ga", 0.1669, 0.1669, 0.0542], ["Ga", 0.3324, 0.4968, 0.0542], ["Ga", 0.5018, 0.8344, 0.0548], ["Ga", 0.4995, 0.3329, 0.0545], ["Ga", 0.6646, 0.6657, 0.0547], ["Ga", 0.8349, 0.002, 0.0549], ["Ga", 0.6673, 0.1668, 0.0547], ["Ga", 0.8324, 0.4986, 0.0541], ["Ga", 0.9984, 0.8332, 0.0551], ["Ga", 0.0004, 0.3329, 0.0547], ["N", 0.0, 0.5, 0.0684], ["N", 0.1667, 0.8333, 0.0684], ["N", 0.0, 0.0, 0.0684], ["N", 0.1667, 0.3333, 0.0684], ["N", 0.3333, 0.6667, 0.0684], ["N", 0.3333, 0.1667, 0.0684], ["N", 0.5, 0.5, 0.0684], ["N", 0.6667, 0.8333, 0.0684], ["N", 0.5, 0.0, 0.0684], ["N", 0.6667, 0.3333, 0.0684], ["N", 0.8333, 0.6667, 0.0684], ["N", 0.8333, 0.1667, 0.0684], ["Ga", 0.0, 0.5, 0.1098], ["Ga", 0.1667, 0.8333, 0.1098], ["Ga", 0.0, 0.0, 0.1098], ["Ga", 0.1667, 0.3333, 0.1098], ["Ga", 0.3333, 0.6667, 0.1098], ["Ga", 0.3333, 0.1667, 0.1098], ["Ga", 0.5, 0.5, 0.1098], ["Ga", 0.6667, 0.8333, 0.1098], ["Ga", 0.5, 0.0, 0.1098], ["Ga", 0.6667, 0.3333, 0.1098], ["Ga", 0.8333, 0.6667, 0.1098], ["Ga", 0.8333, 0.1667, 0.1098], ["N", 0.1667, 0.6667, 0.1233], ["N", 0.3333, 1.0, 0.1233], ["N", 0.1667, 0.1667, 0.1233], ["N", 0.3333, 0.5, 0.1233], ["N", 0.5, 0.8333, 0.1233], ["N", 0.5, 0.3333, 0.1233], ["N", 0.6667, 0.6667, 0.1233], ["N", 0.8333, 1.0, 0.1233], ["N", 0.6667, 0.1667, 0.1233], ["N", 0.8333, 0.5, 0.1233], ["N", 0.0, 0.8333, 0.1233], ["N", 1.0, 0.3333, 0.1233], ["Ga", 0.1667, 0.6667, 0.1647], ["Ga", 0.3333, 1.0, 0.1647], ["Ga", 0.1667, 0.1667, 0.1647], ["Ga", 0.3333, 0.5, 0.1647], ["Ga", 0.5, 0.8333, 0.1647], ["Ga", 0.5, 0.3333, 0.1647], ["Ga", 0.6667, 0.6667, 0.1647], ["Ga", 0.8333, 1.0, 0.1647], ["Ga", 0.6667, 0.1667, 0.1647], ["Ga", 0.8333, 0.5, 0.1647], ["Ga", 0.0, 0.8333, 0.1647], ["Ga", 1.0, 0.3333, 0.1647], ["N", 0.0, 0.5, 0.1782], ["N", 0.1667, 0.8333, 0.1782], ["N", 0.0, 0.0, 0.1782], ["N", 0.1667, 0.3333, 0.1782], ["N", 0.3333, 0.6667, 0.1782], ["N", 0.3333, 0.1667, 0.1782], ["N", 0.5, 0.5, 0.1782], ["N", 0.6667, 0.8333, 0.1782], ["N", 0.5, 0.0, 0.1782], ["N", 0.6667, 0.3333, 0.1782], ["N", 0.8333, 0.6667, 0.1782], ["N", 0.8333, 0.1667, 0.1782], ["Ga", 0.0, 0.5, 0.2196], ["Ga", 0.1667, 0.8333, 0.2196], ["Ga", 0.0, 0.0, 0.2196], ["Ga", 0.1667, 0.3333, 0.2196], ["Ga", 0.3333, 0.6667, 0.2196], ["Ga", 0.3333, 0.1667, 0.2196], ["Ga", 0.5, 0.5, 0.2196], ["Ga", 0.6667, 0.8333, 0.2196], ["Ga", 0.5, 0.0, 0.2196], ["Ga", 0.6667, 0.3333, 0.2196], ["Ga", 0.8333, 0.6667, 0.2196], ["Ga", 0.8333, 0.1667, 0.2196], ["N", 0.1667, 0.6667, 0.2331], ["N", 0.3333, 1.0, 0.2331], ["N", 0.1667, 0.1667, 0.2331], ["N", 0.3333, 0.5, 0.2331], ["N", 0.5, 0.8333, 0.2331], ["N", 0.5, 0.3333, 0.2331], ["N", 0.6667, 0.6667, 0.2331], ["N", 0.8333, 1.0, 0.2331], ["N", 0.6667, 0.1667, 0.2331], ["N", 0.8333, 0.5, 0.2331], ["N", 0.0, 0.8333, 0.2331], ["N", 1.0, 0.3333, 0.2331], ["H", 0.3333, 1.0, 0.2547], ["H", 0.1667, 0.1667, 0.2547], ["H", 0.3333, 0.5, 0.2547], ["H", 0.5, 0.8333, 0.2547], ["H", 0.6667, 0.6667, 0.2547], ["H", 0.6667, 0.1667, 0.2547], ["H", 0.8333, 0.5, 0.2547], ["H", 0.0, 0.8333, 0.2547], ["H", 1.0, 0.3333, 0.2547], ["O", 0.5242, 0.5396, 0.6323], ["O", 0.0783, 0.5305, 0.7819], ["O", 0.7259, 0.7183, 0.6795], ["O", 0.8375, 0.2083, 0.9621], ["Ge", 0.8058, 0.0386, 0.8896], ["O", 0.0371, 0.5042, 0.6298], ["O", 0.494, 0.1375, 0.9144], ["O", 0.9478, 0.5665, 0.679], ["O", 0.8636, 0.7004, 0.7219], ["O", 0.379, 0.4598, 0.9092], ["O", 0.7852, 0.652, 0.9637], ["Si", 0.7324, 0.2446, 0.7362], ["Si", 0.2585, 0.7246, 0.8902], ["O", 0.9662, 0.4493, 0.8541], ["Si", 0.6837, 0.2208, 0.6721], ["O", 0.2796, 0.6157, 0.6889], ["Ge", 0.9155, 0.3344, 0.8824], ["Si", 0.4211, 0.4288, 0.7848], ["O", 0.1048, 0.8538, 0.6897], ["Ge", 0.8094, 0.6049, 0.9074], ["O", 0.7212, 0.6903, 0.7808], ["Si", 0.428, 0.2072, 0.6534], ["O", 0.3856, 0.0557, 0.815], ["O", 0.3121, 0.6565, 0.8197], ["Ge", 0.9731, 0.2332, 0.9395], ["O", 0.6227, 0.9604, 0.7079], ["O", 0.083, 0.6996, 0.8293], ["O", 0.1076, 0.4453, 0.7314], ["O", 0.1348, 0.7586, 0.8827], ["O", 0.115, 0.9468, 0.8039], ["O", 0.3443, 0.8574, 0.6688], ["O", 0.547, 0.2355, 0.6762], ["O", 0.0007, 0.9784, 0.6331], ["O", 0.028, 0.8997, 0.859], ["O", 0.4857, 0.9969, 0.9617], ["O", 0.8411, 0.7737, 0.9171], ["O", 0.0655, 0.6521, 0.7347], ["Si", 0.5118, 0.5084, 0.9303], ["Si", 0.3284, 0.5019, 0.8808], ["O", 0.3929, 0.8264, 0.8708], ["O", 0.5564, 0.158, 0.8595], ["Si", 0.1705, 0.4595, 0.6999], ["O", 0.1167, 0.1412, 0.8349], ["O", 0.8553, 0.3917, 0.749], ["Ge", 0.9229, 0.5747, 0.8439], ["O", 0.8155, 0.5449, 0.8143], ["O", 0.7652, 0.8842, 0.8727], ["O", 0.8109, 0.9088, 0.7245], ["Si", 0.1464, 0.9109, 0.8805], ["Si", 0.6122, 0.1579, 0.8913], ["O", 0.9732, 0.1945, 0.6274], ["O", 0.0898, 0.5427, 0.966], ["O", 0.0472, 0.9978, 0.9625], ["O", 0.2874, 0.3566, 0.8054], ["O", 0.1238, 0.2851, 0.9593], ["Si", 0.1586, 0.9748, 0.9466], ["Si", 0.5989, 0.6961, 0.7622], ["Ge", 0.2052, 0.8808, 0.6595], ["Si", 0.4101, 0.1263, 0.846], ["Ge", 0.9976, 0.692, 0.7054], ["Si", 0.6579, 0.9526, 0.6747], ["O", 0.1446, 0.9595, 0.9131], ["O", 0.8068, 0.6386, 0.6307], ["O", 0.2563, 0.8269, 0.7839], ["Ge", 0.4058, 0.1996, 0.7413], ["O", 0.798, 0.3339, 0.6504], ["O", 0.7059, 0.8337, 0.6281], ["O", 0.2392, 0.3678, 0.8614], ["Ge", 0.6843, 0.6803, 0.6439], ["O", 0.8369, 0.6044, 0.8713], ["O", 0.293, 0.0224, 0.8678], ["O", 0.5371, 0.7941, 0.6677], ["O", 0.4492, 0.582, 0.7751], ["Ge", 0.1799, 0.6735, 0.8034], ["Si", 0.2505, 0.245, 0.688], ["Si", 0.2639, 0.9731, 0.7914], ["O", 0.6099, 0.6529, 0.7298], ["O", 0.8908, 0.1805, 0.8662], ["Si", 0.7363, 0.8396, 0.8396], ["O", 0.824, 0.0115, 0.6696], ["Si", 0.7486, 0.756, 0.9456], ["O", 0.4074, 0.3427, 0.7564], ["O", 0.2618, 0.7368, 0.9247], ["O", 0.3598, 0.302, 0.6614], ["O", 0.1257, 0.7895, 0.6297], ["Si", 0.7543, 0.748, 0.7126], ["O", 0.9129, 0.0763, 0.9193], ["O", 0.759, 0.8797, 0.965], ["O", 0.3191, 0.1014, 0.9573], ["O", 0.7587, 0.249, 0.7023], ["O", 0.6952, 0.6787, 0.8353], ["O", 0.6326, 0.4842, 0.9149], ["O", 0.604, 0.8571, 0.8293], ["O", 0.4571, 0.4373, 0.9609], ["Si", 0.2616, 0.2844, 0.8362], ["O", 0.9407, 0.5814, 0.9235], ["Si", 0.7005, 0.5916, 0.8083], ["O", 0.0937, 0.1493, 0.6757], ["Si", 0.0233, 0.5035, 0.7495], ["O", 0.1388, 0.8232, 0.9609], ["O", 0.7536, 0.3084, 0.895], ["Si", 0.7055, 0.9633, 0.7364], ["O", 0.3299, 0.6629, 0.6329], ["O", 0.31, 0.1709, 0.7098], ["O", 0.7562, 0.1192, 0.7487], ["O", 0.8757, 0.9323, 0.8208], ["O", 0.3923, 0.2624, 0.8441], ["Ge", 0.4426, 0.7457, 0.8445], ["Si", 0.486, 0.1307, 0.9483], ["O", 0.3002, 0.0568, 0.762], ["Si", 0.3689, 0.7259, 0.664], ["O", 0.2906, 0.0557, 0.6496], ["Si", 0.9599, 0.4532, 0.6592], ["O", 0.615, 0.8508, 0.761], ["O", 0.5753, 0.2213, 0.7411], ["O", 0.4621, 0.62, 0.8634], ["O", 0.0143, 0.3637, 0.9133], ["O", 0.6477, 0.0339, 0.8971], ["O", 0.4977, 0.2253, 0.6219], ["O", 0.2255, 0.5671, 0.8847], ["O", 0.0414, 0.3908, 0.6776], ["O", 0.2557, 0.3776, 0.7025], ["Ge", 0.0979, 0.66, 0.9414], ["O", 0.5548, 0.4491, 0.8028], ["Si", 0.0346, 0.9777, 0.829], ["Si", 0.9705, 0.0822, 0.6519], ["O", 0.6329, 0.0681, 0.6579], ["O", 0.5951, 0.2743, 0.9628], ["O", 0.5848, 0.6761, 0.9354]]}, "definitions": "The barrier for holes is the channel's valence edge less the insulator's, and that for electrons is the insulator's conduction edge less the channel's. By our own rule, the glass's valence edge passes over one filled level for every 20 anions, which in oxides usually puts it 0.2 to 0.7 eV under the highest, and with nitrogen can put it further. Its conduction edge passes over up to as many empty levels that are spread over fewer than ten atoms.", "run_times": ["r²SCAN and HSE06 on the channel's crystal (4 atoms): 11 s on 16 vCPUs (Intel Xeon).", "melt, quench and vibrations of the glass with PET-MAD, 6 runs (120 atoms): 1,180 to 2,224 s each on 4 vCPUs (AMD EPYC, Intel Xeon).", "r²SCAN relaxation of the glass in the DFT code, 6 runs (120 atoms): 95 to 246 s each on 16 vCPUs (AMD EPYC, Intel Xeon).", "levels of the glass in the DFT code, once with HSE06 and twice with dielectric-dependent PBE0, 6 runs (120 atoms): 286 to 622 s each on 16 vCPUs (AMD EPYC).", "melt and quench of the insulator on the channel with PET-MAD, 10 runs (297 atoms): 707 to 2,420 s each on 16 vCPUs (AMD EPYC, Intel Xeon).", "r²SCAN relaxation of the stack in the DFT code, 10 runs (387 atoms): 380 to 1,516 s each on 16 vCPUs (AMD EPYC, Intel Xeon)."]}